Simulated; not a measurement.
{"formula": "C16H11Cl4CsO6", "space_group": "P-1", "property": "band gap under pressure", "method": {"name": "r²SCAN+rVV10, from cells of slightly less and more volume with the shape and atoms relaxed, at 0 K", "program": "dft", "known_error": "In our tests of r²SCAN on nine mostly stiff crystals without moments, the gap's dE/d ln V was on average 1.0 eV from the measured one and its dE/dP 7 meV per GPa, though a soft crystal's error per GPa can be many times that."}, "notes": ["Its molecules, chains or layers are only weakly bound to one another, so the modulus, and any slope per GPa, is rough.", "The remaining notes are on the crystal's structure and ground state.", "The gap in r²SCAN+rVV10 is typically 20 to 30% too narrow, by our tests."], "caution": "Some of these results are doubtful; see the notes after them.", "structure": {"cell": {"a": 4.842, "b": 7.16, "c": 14.808, "alpha": 99.39, "beta": 94.04, "gamma": 106.13}, "sites": [["Cs", "1a", 0, 0, 0], ["H", "1c", 0, 0.5, 0], ["H", "2i", 0.1421, 0.5597, 0.7381], ["H", "2i", 0.2235, 0.4516, 0.3877], ["H", "2i", 0.3248, 0.5451, 0.8827], ["H", "2i", 0.341, 0.9442, 0.6223], ["H", "2i", 0.5002, 0.5419, 0.2099], ["C", "2i", 0.0305, 0.5763, 0.2867], ["C", "2i", 0.0449, 0.7432, 0.2478], ["C", "2i", 0.2371, 0.5813, 0.3578], ["C", "2i", 0.275, 0.9151, 0.2823], ["C", "2i", 0.3941, 0.6231, 0.0831], ["C", "2i", 0.3907, 0.4186, 0.8495], ["C", "2i", 0.4625, 0.7529, 0.3899], ["C", "2i", 0.4844, 0.9211, 0.3522], ["O", "2i", 0.1469, 0.2485, 0.8211], ["O", "2i", 0.1718, 0.4692, 0.0548], ["O", "2i", 0.4323, 0.7841, 0.0596], ["Cl", "2i", 0.2935, 0.1279, 0.2387], ["Cl", "2i", 0.2793, 0.2395, 0.5212]], "relaxed_in": "r²SCAN+rVV10", "starting_structure": "a measured one from the Crystallography Open Database"}, "values": {"gap_slope_with_pressure_meV_per_GPa": null, "gap_slope_with_log_volume_eV": null, "least_direct_gap_slope_with_log_volume_eV": null, "hydrostatic_bulk_modulus_GPa": 10.9}, "ground_state": {"method": "r²SCAN+rVV10", "program": "dft", "energy_above_hull_meV_per_atom": 271, "band_gap_eV": 3.69, "magnetic_order": "none"}, "notes_on_the_results": {"notes": ["With 2% less and more volume (steps of 0.02 in ln V), and the shape and atoms relaxed, the pressure changes by +0.24 and −0.19 GPa, which is a bulk modulus of 10.9 GPa. Each 1% of volume changes a by 0.10%, b by 0.21% and c by 0.55%, and the angles too.", "The r²SCAN+rVV10 gap changes by −20 meV when squeezed and by +8 meV when stretched. Those make no single slope. The squeezed side alone gives a dE/d ln V of 1.01 eV and the stretched side 0.39, and neither counts as a result.", "The least direct gap changes by −29 meV when squeezed and by +17 meV when stretched. Those make no single slope. The squeezed side alone gives a dE/d ln V of 1.45 eV and the stretched side 0.83, and neither counts as a result."]}, "run_times": {"this_property": ["r²SCAN+rVV10 relaxation in a fixed cell, 11 runs (38 atoms, 96 k-points): from 20 s (1 step) to 86 s (9 steps) on 16 vCPUs (AMD EPYC), summing to 11 min.", "r²SCAN+rVV10 single point with band energies, 3 runs (38 atoms, 24 k-points): from 14 s (bands at 45 k-points) to 22 s (bands at 46 k-points) on 16 vCPUs (AMD EPYC), summing to 51 s.", "Together these used 3.1 vCPU-hours."]}}